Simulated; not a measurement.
{"fragment": "SiBr3N(CH3)2", "formula": "SiC2H6NBr3", "face": "tetragonal MoSi₂(112)", "about": "Part of a network of reactions for the thermal atomic layer deposition of MoSi2 on itself. The slab was cut from the crystal at rev-vdW-DF2's lattice (a = 3.215, c = 7.867 Å), and is 8.3 Å thick, with its lowest 57% of atoms held and Si outermost. In rev-vdW-DF2 it had the lowest surface energy of 19 endings of 9 low-index faces that aren't polar, each in its smallest cell, at chemical potentials midway between those of the film's equilibria with its two neighbouring solids. In rev-vdW-DF2's tests of this slab with Cl, CO and an adatom, a finer k-mesh than the energies' moved an energy of adsorption by up to 0.02 eV (1.8%), a wider cell (where the site was the same) by 0.03 eV (2.3%), and more held layers by 0.09 eV (7.4%), where the percentages are of those energies' mean size. Its outer atoms shift off their symmetric places, in patterns that lie within 0.02 eV a cell of one another. The film is taken to be this form of the crystal, though it may grow in another, or be amorphous.", "method": "Plane-wave PAW DFT. rev-vdW-DF2 made the structures and vibrations, from starts that learned potentials proposed, and r²SCAN+rVV10, optB88-vdW and RPBE are single points on those structures. optB88-vdW is close kin to rev-vdW-DF2, so their agreement shows little, and RPBE has no dispersion, so it binds large fragments too weakly. A star marks what is adsorbed. Each fragment is alone in its cell on a clean face, where a film that grows is crowded and rough. Energies are electronic, with no zero-point energy unless they say so. The slab is Mo24Si60, with its lowest 48 atoms held, in a cell of 1.24 nm² by 27.5 Å, with a dipole correction. Its k-mesh is 2×2 shifted for structures and 3×3 for energies, which are extrapolated from a Gaussian smearing of 0.2 eV. Each energy had a search for lower electronic states. rev-vdW-DF2's also tested for a magnet, and the other methods have spin only where it found one. Free molecules and solids were relaxed in rev-vdW-DF2 too, in cells and meshes of their own, and each method has one cutoff for them and the slab. Atoms count as bonded within 1.22 times the sum of their covalent radii plus 0.1 Å, and hollows of different stacking aren't told apart. Wavenumbers are with the slab held still, so by the reduced mass the stretch of a bond to one of its atoms is too low, by up to about half where that atom is much the lighter.", "search": "The learned potential PET-MAD relaxed 112 starts, which were made by bringing the free molecule down onto the face, so a form that lies behind a barrier isn't among them. It then tried 96 changes to the lowest. Another learned potential relaxed 144 more starts. DFT relaxed 3 of the proposed structures.", "known_errors": ["Against 9 binding energies of H, O and small molecules on Ru, Rh and Ir, derived from measurements, the mean absolute error was 0.33 eV (29% of the mean size) in rev-vdW-DF2, 0.49 (43%) in r²SCAN+rVV10, 0.33 (29%) in optB88-vdW and 0.29 (25%) in RPBE. In rev-vdW-DF2, all of them were too strong. RPBE's error is mostly that of NH₃ and two alkanes, which it binds too weakly or not at all. In rev-vdW-DF2, 7 differences between them of over 0.2 eV (0.61 on average) were 25% off, and 100% had the right sign. So rev-vdW-DF2 missed our pass mark (0.2 eV and 25%, with differences under 50% off and 85% right in sign). Trends between faces are barely tested. No measured case had a halogen, a precursor or a large ligand, or was on Mo or a compound.", "A random 75 early fragments were searched again, about three times as hard and from another seed. In rev-vdW-DF2 that found a state over 0.1 eV lower (3% of a mean formation energy) in 6 of them, by at most 0.8 eV. The larger ones among them had had about 50 to 65 starts on PET-MAD, where later ones have 112."], "adsorption_energy_eV": {"reaction": "SiBr3N(CH3)2(g) → SiBr3N(CH3)2*", "rev-vdW-DF2": -1.03, "r²SCAN+rVV10": -1.09, "optB88-vdW": -1.11, "RPBE": 0.41, "range": "1.52 eV, 167% of their mean size (0.08 eV without RPBE)", "signs": "differ, but only by RPBE's"}, "formation_energy_eV": {"reaction": "2 CH4(g) + NH3(g) + SiH4(g) + 3 HBr(g) → SiBr3N(CH3)2* + 6 H2(g)", "rev-vdW-DF2": -1.98, "r²SCAN+rVV10": -1.95, "optB88-vdW": -2.19, "RPBE": 0.33, "range": "2.52 eV, 156% of their mean size (0.24 eV without RPBE)", "signs": "differ, but only by RPBE's"}, "desorption": {"about": "Whole, by detailed balance with an ideal gas, assuming that every collision sticks with no barrier, on 15 sites a nm². It may react sooner. The adsorbate's atoms vibrate harmonically on a rigid slab, with imaginary modes and those under 50 cm⁻¹ raised to that, which understates the entropy of what is loosely bound.", "°C": [200, 300, 400], "rev-vdW-DF2_zero_point_change_on_adsorbing_eV": 0.03, "free_energy_of_adsorption_at_10_Pa_eV": {"rev-vdW-DF2": [0.48, 0.78, 1.08], "r²SCAN+rVV10": [0.42, 0.72, 1.02], "optB88-vdW": [0.39, 0.7, 0.99]}, "log10_rate_constant_per_s": {"rev-vdW-DF2": [8.8, 10.5, 11.7], "r²SCAN+rVV10": [8.1, 9.9, 11.2], "optB88-vdW": [7.9, 9.7, 11.0], "range": [0.9, 0.8, 0.7]}, "unbound_at_this_structure_or_too_weakly_bound_for_a_rate_in": ["RPBE"]}, "in_rev-vdW-DF2": {"bonded": "N to 1 Si", "bonds_to_the_slab_Å": {"N5–Si(s)": [2.19]}, "own_bonds_Å": {"C1–N5": 1.5, "N5–C6": 1.5, "N5–Si10": 1.81, "Si10–Br11": 2.23, "Si10–Br12": 2.2, "Si10–Br13": 2.2}, "bader_charge_e": -0.03, "bader_charges_e": {"C1": 0.24, "N5": -1.45, "C6": 0.24, "Si10": 2.62, "Br11": -0.64, "Br12": -0.64, "Br13": -0.64}, "work_function_eV": {"clean": 4.58, "with_it": 3.87}, "largest_move_of_a_slab_atom_Å": 0.07, "wavenumbers_cm-1": "19 27 32 51 60 62 99 106 132 155 191 202 244 258 263 295 377 405 482 502 609 859 979 1073 1084 1138 1201 1378 1404 1419 1426 1439 1443 2929 2931 2999 2999 3035 3036", "poses_and_their_eV_above_it_on_the_structures_mesh": [["N to 1 Si", 0.0], ["N to 1 Si", 0.06]], "structure_Å": "C1 0.00 0.00 2.53; H2 -1.04 0.24 2.29; H3 0.66 0.62 1.90; H4 0.20 0.21 3.60; N5 0.29 -1.44 2.22; C6 1.73 -1.72 2.54; H7 1.98 -2.76 2.31; H8 2.34 -1.06 1.90; H9 1.94 -1.50 3.60; Si10 -0.79 -2.52 3.18; Br11 -0.39 -2.16 5.34; Br12 -0.31 -4.63 2.75; Br13 -2.90 -2.03 2.79; Si(s) 0.22 -1.56 0.03"}, "run_times": ["a search for a fragment's poses with the learned potential PET-MAD (97 atoms): 1,020 s on 16 vCPUs (AMD EPYC).", "relaxations with a learned potential, and not DFT (97 atoms): 31 s on one shared H100.", "rev-vdW-DF2 relaxation of a slab, 4 runs (84 to 97 atoms): 23 to 225 s each on 16 vCPUs (AMD EPYC).", "rev-vdW-DF2 single point on a slab, with a search for lower electronic states, 3 runs (84 to 97 atoms): 18 to 308 s each on 16 vCPUs (AMD EPYC).", "r²SCAN+rVV10 single point on a slab, with a search for lower electronic states, 2 runs (84 to 97 atoms): 123 to 231 s each on 16 vCPUs (AMD EPYC, Intel Xeon).", "optB88-vdW single point on a slab, with a search for lower electronic states, 2 runs (84 to 97 atoms): 34 to 49 s each on 16 vCPUs (AMD EPYC).", "RPBE single point on a slab, with a search for lower electronic states, 2 runs (84 to 97 atoms): 23 to 50 s each on 16 vCPUs (AMD EPYC).", "rev-vdW-DF2 force constants of an adsorbate by finite differences in the DFT code, 3 runs (97 atoms): 343 to 726 s each on 16 vCPUs (AMD EPYC)."]}